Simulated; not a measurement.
{"formula": "La7GaBi2N2", "space_group": "I4/mmm", "property": "plasma frequency and Fermi velocity", "method": {"name": "r²SCAN+rVV10", "program": "The DFT code and BoltzTraP2 26.3.1", "known_error": "In our tests on 28 metals, its plasma frequencies missed the measured ones by 13% in the median and were mostly too high, most of all in the magnets Fe and FeSn, at 1.7 and 2.6 times the measured."}, "notes": ["BoltzTraP2 interpolated the bands from 456 irreducible k-points. The sums over the Fermi surface are at 300 K, without spin–orbit coupling. The plasma frequency is Drude's, unscreened. All electrons are taken to have one mean free path λ, which isn't calculated. Correlations that make electrons heavier are left out."], "values": {"plasma_frequency_eV": 2.89, "rms_fermi_velocity_1e5_m_per_s": 3.73, "resistivity_times_mean_free_path_1e-16_ohm_m2": 22.8, "lowest_plasma_frequency_eV": 1.55, "highest_plasma_frequency_eV": 3.37, "resistivity_times_mean_free_path_along_best_axis_1e-16_ohm_m2": 17.2, "resistivity_times_mean_free_path_along_worst_axis_1e-16_ohm_m2": 66.9}, "structure": {"cell": {"a": 5.013, "c": 26.811}, "sites": [["La", "2a", 0, 0, 0], ["La", "4e", 0, 0, 0.1909], ["La", "8g", 0, 0.5, 0.0881], ["Ga", "2b", 0, 0, 0.5], ["Bi", "4e", 0, 0, 0.3182], ["N", "4e", 0, 0, 0.0998]], "relaxed_in": "r²SCAN+rVV10", "starting_structure": "a calculated one from the Alexandria database"}, "ground_state": {"method": "r²SCAN+rVV10", "program": "dft", "energy_above_hull_meV_per_atom": 19, "magnetic_order": "none"}, "notes_on_the_results": {"notes": ["The plasma frequency is 3.37 eV in the ab plane and 1.55 along c, with a root mean square of 2.89. On their own k-mesh, these sums have 0.65 states per eV and atom at the Fermi level.", "The resistivity times λ is 17.2 × 10⁻¹⁶ Ω m² in the ab plane and 66.9 along c, with a harmonic mean of 22.8."]}, "run_times": {"this_property": ["r²SCAN+rVV10 single point with band energies, 7 runs (12 atoms, 128 k-points): from 11 s (bands at 30 k-points) to 44 s (bands at 320 k-points) on 16 vCPUs (AMD EPYC), summing to 3.7 min.", "BoltzTraP2, band interpolation and Boltzmann transport, 4 runs (12 atoms, 8 bands): from 3 s (30 irreducible k-points) to 5 s (456 irreducible k-points) on 4 vCPUs (AMD EPYC), summing to 14 s.", "Together these used 61 vCPU-minutes."]}}